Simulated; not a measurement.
{"formula": "LaNbVO6", "space_group": "C2", "property": "refractive index and optical absorption", "method": {"name": "r²SCAN+U by independent particles, moved to HSE06's gap, without excitons, local fields, phonons or spin–orbit coupling", "program": "dft", "known_error": "We have no test on magnets, and in our tests on 54 other crystals with direct gaps over 1.2 eV, it missed the refractive index measured below the gap by 3% on average."}, "notes": ["The onsets share the error of HSE06's gap. In our tests on seven magnetic oxides of Ti or V, HSE06's gap was 0.9 to 2.2 eV wider than the measured one.", "Coordinates of k are in the reciprocal axes of the conventional cell.", "The remaining notes are on the crystal's structure and ground state.", "r²SCAN+U can choose the wrong magnetic order, or give one to a crystal that really has none.", "A U can give moments to a compound with one d electron that really has none, as it does the metal SrVO₃, and VO₂, whose ions really pair."], "caution": "Some of these results are doubtful; see the notes after them.", "structure": {"cell": {"a": 5.113, "b": 9.087, "c": 5.185, "beta": 91.37}, "sites": [["La", "2a", 0, 0, 0], ["Nb", "2b", 0, 0.6605, 0.5], ["V", "2b", 0, 0.3352, 0.5], ["O", "4c", 0.125, 0.4973, 0.2874], ["O", "4c", 0.1817, 0.1861, 0.2864], ["O", "4c", 0.1961, 0.8142, 0.2968]], "relaxed_in": "r²SCAN+U (U = 1 eV on V)", "starting_structure": "a calculated one from the Alexandria database"}, "values": {"refractive_index_at_long_wavelengths": 2.11, "electronic_permittivity": 4.46, "refractive_index_at_589_nm": 2.17, "refractive_index_at_589_nm_by_polarisation": {"at 24° from c": 2.07, "along b": 2.17, "at 25° from a": 2.28}, "birefringence_at_long_wavelengths": 0.179, "birefringence_at_589_nm": 0.204, "abbe_number": 23, "onset_of_direct_absorption_at_1_per_μm_eV": 3.07, "onset_above_band_gap_eV": 0.03, "onset_of_direct_absorption_at_10_per_μm_eV": 4.76, "direct_absorption_at_589_nm_per_μm": 0, "efficiency_of_an_ideal_solar_cell_0.5_μm_thick_by_direct_absorption_percent": 2.2}, "ground_state": {"method": "r²SCAN+U", "program": "dft", "energy_above_hull_meV_per_atom": 61, "magnetic_order": "ferromagnetic", "kind_of_order_is_decided_in_this_method": false}, "notes_on_the_results": {"notes": ["Every transition is moved up by 1.61 eV, which makes the least direct gap 3.07 eV, as in HSE06. The band gap in HSE06 is 3.04 eV, and without phonons nothing is absorbed between the two.", "The transition across r²SCAN+U's least direct gap, at a point near k = (0.13, 0.96, −0.5), is forbidden or nearly so: its Kane energy 2|p|²/m is under 0.01 eV. No transition at that point up to 3.0 eV higher has a mean Kane energy of 1 eV.", "The polarisations' onsets lie close together: their spread, from where one reaches 1 per μm to where all do, is 0.02 eV.", "Up to 10 eV, the mean ε₂, smoothed, has peaks of 0.48 at 3.2 eV, 3.4 at 5.8 eV, 6.0 at 6.9 eV and 6.1 at 7.9 eV.", "Sunlight (AM1.5G) offers 1.7 mA/cm² above the band gap of 3.04 eV, of which a film 500 nm thick on a mirror, with no reflection at its front, absorbs 0.9. With only the radiative loss of a perfect absorber with that gap, a film's efficiency would be 2.2%. That is as uncertain as the absorption near the edge.", "The shift exceeds the gap that it corrects, so the strength of the absorption near the edge is uncertain. Where that absorption is strong, the index is uncertain too, even at long wavelengths. In a magnet one shift for all transitions is crude, and those within an ion's own shell, which colour many such crystals, are missing. r²SCAN+U misplaces the f levels of La, so the transitions from or to them are unreliable.", "The remaining notes are on the crystal's structure and ground state.", "The magnetic order is undecided, since the lowest states are too close to rank with confidence.", "The gap depends on the order: in r²SCAN+U and on the same k-points, another state, with opposed spins and no net moment, has a gap that is 0.07 eV wider."]}, "run_times": {"this_property": ["HSE06 single point with band energies (9 atoms, 4×4×4 k-mesh, bands at 7 k-points, spin-polarised): 53 s on 16 vCPUs (AMD EPYC).", "r²SCAN+U single point with independent-particle optics, 2 runs (9 atoms, 384 k-points, spin-polarised): 52 s (1 k-point for the optics, 35 empty bands) and 4.2 min (49 empty bands) on 16 vCPUs (AMD EPYC).", "Together these used 96 vCPU-minutes."]}}